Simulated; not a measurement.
{"formula": "Y2ScAuO", "space_group": "P4/mmm", "property": "Bader charges", "method": {"name": "r²SCAN, with Bader's analysis of the density", "program": "our DFT code", "known_error": "In our tests on over 100 crystals, our DFT code's and VASP's mean charges of an element differed by 0.01 e in the median, and by about 0.3 e at most, in perchlorates, where our DFT code's match a calculation with all the electrons."}, "notes": ["A Bader charge is not an oxidation state: in a salt it's usually smaller, and in an alloy it also counts how the atoms share the space.", "Our own script averages the atoms' charges, and gives any maximum of the density on a bond between two like atoms of a non-metal or metalloid to those atoms.", "Electrons between the atoms, as in an electride, count as an atom's unless the density has a maximum there.", "The values leave out spin–orbit coupling."], "caution": "The crystal's structure or ground state is in some doubt; see the notes after the results.", "structure": {"cell": {"a": 4.719, "c": 4.343}, "sites": [["Y", "2e", 0, 0.5, 0.5], ["Sc", "1a", 0, 0, 0], ["Au", "1c", 0.5, 0.5, 0], ["O", "1b", 0, 0, 0.5]], "relaxed_in": "r²SCAN", "starting_structure": "a calculated one from the Alexandria database"}, "values": {"mean_charges_e": {"Y": 1.57, "Sc": 1.37, "Au": -2.92, "O": -1.6}, "mean_basin_volumes_Å3": {"Y": 15.9, "Sc": 12.9, "Au": 39.8, "O": 12.2}}, "ground_state": {"method": "r²SCAN", "program": "our DFT code", "energy_above_hull_meV_per_atom": 107, "magnetic_order": "ferromagnetic", "kind_of_order_is_decided_in_this_method": false}, "notes_on_the_results": {"notes": ["The remaining notes are on the crystal's structure and ground state.", "DFT often gives a metal weak moments that the real one lacks, so this one's may not be real."]}, "run_times": {"this_property": ["Our DFT code, r²SCAN single point with Bader charges (5 atoms, 896 k-points, spin-polarised): 41 s on 4 vCPUs (Intel Xeon)."]}}